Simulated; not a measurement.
{"formula": "TlNpS2F", "space_group": "P2_1/m", "property": "effective masses", "method": {"name": "r²SCAN+rVV10 without spin–orbit coupling or phonons, as the bare bands' conductivity masses, averaged over each edge's carriers at 300 K", "program": "The DFT code and BoltzTraP2 26.3.1"}, "notes": ["A carrier's mass is the harmonic mean over directions.", "The distance to the next band is the least at one k-point, among the states within 0.1 eV of the edge.", "A density-of-states mass is that of one band with both spins which would hold as many carriers.", "The moments are held in their order, which a real crystal may have lost at 300 K. Another order, even of nearly the same energy, can halve or double a heavy mass.", "Values are capped at 50 mₑ. A heavier mass is only rough, and the interpolation's noise can make it far too light.", "In reality an actinide's 5f bands are much changed by spin–orbit coupling and by correlation, which are left out, so the figures for any edge that is made of them are only a rough guide.", "Coordinates of k are in the reciprocal axes of the conventional cell.", "The remaining notes are on the crystal's structure and ground state.", "A partly filled 5f shell has several states in r²SCAN, and a calculation can end in one that is up to 0.1 eV per atom above the lowest, with another gap and another ranking of the magnetic orders.", "The ground state's moments on neptunium are the spins alone, without the orbital moments that spin–orbit coupling brings. The real moments on neptunium, and their order, may be quite different, or they may vanish.", "r²SCAN+rVV10 can choose the wrong magnetic order, or give one to a crystal that really has none."], "caution": "Some of these results are doubtful; see the notes after them.", "values": {"electron_mass_mₑ": 8.6, "electron_masses_by_direction_mₑ": {"along b": 3.3, "along c": 24, "normal to the bc plane": "over 50"}, "electron_density_of_states_mass_mₑ": 11, "effective_density_of_conduction_states_at_300_K_per_cm3": 9.2e+20, "conduction_bottom_at": "near k = (0.46, 0.3, 0)", "distance_to_the_next_conduction_band_of_its_spin_eV": 0.0, "distance_to_the_conduction_bottom_of_the_other_spin_eV": 0.8, "hole_mass_mₑ": 3.6, "hole_masses_by_direction_mₑ": {"along b": 2.1, "at 2° from c": 3.3, "at 2° from the normal to the bc plane": 18}, "hole_density_of_states_mass_mₑ": 5.7, "effective_density_of_valence_states_at_300_K_per_cm3": 3.4e+20, "valence_top_at": "zone-boundary point k = (0.5, 0, −0.5)", "distance_to_the_next_valence_band_of_its_spin_eV": 0.0, "distance_to_the_valence_top_of_the_other_spin_eV": 0.46}, "structure": {"cell": {"a": 7.798, "b": 4.025, "c": 8.568, "beta": 106.58}, "sites": [["Tl", "2e", 0.2298, 0.25, 0.311], ["Np", "2e", 0.3186, 0.25, 0.817], ["S", "2e", 0.6499, 0.25, 0.3776], ["S", "2e", 0.6826, 0.25, 0.9648], ["F", "2e", 0.0377, 0.25, 0.7366]], "relaxed_in": "r²SCAN+rVV10", "starting_structure": "a calculated one from the Alexandria database"}, "ground_state": {"method": "r²SCAN+rVV10", "program": "dft", "energy_above_hull_meV_per_atom": 101, "magnetic_order": "ferromagnetic", "kind_of_order_is_decided_in_this_method": false}, "notes_on_the_results": {"notes": ["Electrons, whose edge lies at a point near k = (0.46, 0.3, 0): 3.33 mₑ along b, 23.8 along c and 200 normal to the bc plane, with a harmonic mean of 8.63. Their density-of-states mass, that of one band with both spins which would hold as many carriers as all their valleys do, is 11.1 mₑ. At the edge's own wavevector, the next band of its spin lies 0.25 eV higher. Among the states within 0.1 eV of the edge, that vertical distance falls to zero. The other spin's edge lies about 0.80 eV higher.", "HSE06 puts the conduction bottom at zone-boundary point k = (0, 0.5, 0), so the electrons' masses may differ from these.", "The gap of these bands, 1.01 eV, is well under HSE06's, 2.10, so their edges may be other states than the real ones, or have other shapes.", "The remaining notes are on the crystal's structure and ground state.", "The magnetic order is undecided, since the states that were compared may fill their orbitals differently.", "r²SCAN puts the filled 5f levels of neptunium too high and the empty ones too low, so the real gap may be much wider than r²SCAN's. The ground state leaves out spin–orbit coupling, which may narrow its gap."], "on_the_method": {"known_error": "We have no test on magnets or on bands as narrow as its electrons' and holes', whose masses depend strongly on the functional, and whose real carriers often hop as small polarons."}}, "run_times": {"this_property": ["r²SCAN+rVV10 single point with band energies, 6 runs (10 atoms, 150 k-points, spin-polarised): from 4.4 min (bands at 63 k-points) to 5.9 min (bands at 1 k-point) on 16 vCPUs (Intel Xeon), summing to 31 min.", "BoltzTraP2, band interpolation and Boltzmann transport (10 atoms, 13 bands, 580 irreducible k-points): 11 s on 4 vCPUs (Intel Xeon).", "Together these used 8.3 vCPU-hours."]}}